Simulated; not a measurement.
{"formula": "Y6CrGe2S14", "space_group": "P1", "property": "relaxed structure and formation energy", "method": {"name": "r²SCAN", "program": "dft", "known_error": "On compounds other than oxides and halides in our tests, it missed measured formation enthalpies by 0.06 eV per atom and volumes by 1.6% on average. Its competing phases and elements may have used any of our builds. Put on one zero, their energies agreed within 0.13 meV per atom in nine of ten, but about one magnetic run in fifty ended in another state."}, "notes": ["A learned potential took the relaxation's first steps, and DFT finished it. No distortion of lower symmetry was looked for, except any that an order of spins or orbitals brings, so the crystal may be unstable against one.", "The hull is built from a list of measured and predicted phases of these elements, in the same method. Most of those were relaxed by a learned potential and then loosely by DFT, which in a few left the potential's cell as it was.", "In our tests the cohesive energies of 22 transition metals missed by 0.4 eV per atom on average, and a compound carries its elements' errors in proportion.", "A label such as Y1 counts that element's sites, in the structure's order.", "Its gap is called direct or indirect in the zone of the magnetic cell, which is twice as large as the crystal's primitive cell and folds its bands.", "r²SCAN can choose the wrong magnetic order, or give one to a crystal that really has none."], "caution": "Some of these results are doubtful; see the notes after them.", "structure": {"cell": {"a": 5.9, "b": 9.682, "c": 9.78, "alpha": 60.57, "beta": 89.5, "gamma": 89.98}, "sites": [["Y", "1a", 0, 0, 0], ["Y", "1a", 0.0004, 0.9202, 0.5783], ["Y", "1a", 0.0026, 0.4939, 0.0763], ["Y", "1a", 0.5039, 0.362, 0.8505], ["Y", "1a", 0.5087, 0.2763, 0.4364], ["Y", "1a", 0.5094, 0.779, 0.3577], ["Cr", "1a", 0.3128, 0.1412, 0.2108], ["Ge", "1a", 0.4225, 0.8067, 0.8828], ["Ge", "1a", 0.9317, 0.47, 0.5489], ["S", "1a", 0.0657, 0.2926, 0.9568], ["S", "1a", 0.0815, 0.2363, 0.3593], ["S", "1a", 0.0822, 0.8984, 0.3154], ["S", "1a", 0.2633, 0.7144, 0.1184], ["S", "1a", 0.2648, 0.0436, 0.7412], ["S", "1a", 0.265, 0.6601, 0.7917], ["S", "1a", 0.3034, 0.4736, 0.5462], ["S", "1a", 0.5479, 0.3837, 0.118], ["S", "1a", 0.5502, 0.0424, 0.0682], ["S", "1a", 0.5648, 0.983, 0.476], ["S", "1a", 0.7718, 0.233, 0.6918], ["S", "1a", 0.7723, 0.6196, 0.6365], ["S", "1a", 0.7761, 0.5615, 0.3134], ["S", "1a", 0.795, 0.8029, 0.8873]], "relaxed_in": "r²SCAN", "before_relaxation": {"source": "a calculated one from the Alexandria database", "space_group": "P3", "cell": {"a": 9.757, "c": 5.962}, "sites": [["Y", "3d", 0.1424, 0.3577, 0], ["Y", "3d", 0.3619, 0.2202, 0.5065], ["Cr", "1a", 0, 0, 0.3212], ["Ge", "1b", "1/3", "2/3", 0.4226], ["Ge", "1c", "2/3", "1/3", 0.9328], ["S", "1b", "1/3", "2/3", 0.7961], ["S", "1c", "2/3", "1/3", 0.3053], ["S", "3d", 0.0947, 0.5727, 0.2628], ["S", "3d", 0.0994, 0.2475, 0.5575], ["S", "3d", 0.2433, 0.143, 0.0838], ["S", "3d", 0.5194, 0.0947, 0.7733]]}}, "values": {"formation_energy_eV_per_atom": -1.76, "energy_above_hull_meV_per_atom": 16, "cohesive_energy_eV_per_atom": 5.12, "band_gap_eV": 0.62, "gap_is_direct": false, "least_direct_gap_eV": 0.66, "density_g_per_cm3": 4.03, "volume_Å3_per_atom": 21.15, "magnetic_order": "antiferromagnetic", "kind_of_order_is_decided_in_this_method": true, "net_moment_μB_per_formula_unit": 0.0, "dimensions_of_bonding": 3, "is_polar": true, "nearest_neighbours_Å": {"Ge–S": 2.19, "Cr–S": 2.46, "Y–S": 2.68}, "neighbours": {"Y1 and Y3": "8 S at 2.68 to 3.39 Å [more S from 4.04 Å]", "Y2": "8 S (7 at 2.72 to 2.99 and 1 at 3.44 Å) [1 more S at 3.94 Å]", "Y4, Y5 and Y6": "8 S (7 at 2.69 to 3.08 and 1 at 3.45 to 3.53 Å) and 1 Cr at 3.28 to 3.29 Å [1 more S at 3.99 to 4.11 Å]", "Cr": "6 S at 2.46 to 2.73 Å and 3 Y (2 at 3.28 and 1 at 3.29 Å) [CrS₆ octahedron, uneven bonds, angles 86 to 93°]", "Ge1 and Ge2": "4 S at 2.19 to 2.23 Å [GeS₄ tetrahedron, angles 103 to 116°]", "S1, S2, S3, S8 and S9": "1 Cr at 2.46 to 2.63 Å and 4 Y (3 at 2.68 to 2.84 and 1 at 3.35 to 3.53 Å)", "S4, S5, S6, S7, S11, S12, S13 and S14": "1 Ge at 2.19 to 2.23 Å and 3 Y at 2.80 to 3.08 Å", "S10": "4 Y (3 at 2.69 to 2.76 and 1 at 3.44 Å) and 1 Cr at 2.73 Å"}, "shortest_distances_of_other_pairs_Å": {"Y–Ge": 3.61}, "lowest_mixture_of_other_formulas": [{"formula": "Y2S3", "space_group": "Ia-3", "share_of_atoms": 0.652, "formation_energy_eV_per_atom": -2.408, "structure_is_by_analogy": true}, {"formula": "GeS2", "space_group": "P2_1/c", "share_of_atoms": 0.228, "formation_energy_eV_per_atom": -0.402, "structure_is_from": "the Materials Project"}, {"formula": "Cr2S3", "space_group": "R-3", "share_of_atoms": 0.109, "formation_energy_eV_per_atom": -1.044, "structure_is_from": "the Materials Project"}, {"formula": "Ge", "share_of_atoms": 0.011}], "energy_above_that_mixture_meV_per_atom": 16}, "notes_on_the_results": {"notes": ["The crystal's relaxation began in space group P3 with 23 atoms in the primitive cell, and didn't keep that symmetry.", "Through its 8 S, each Y shares faces with 2 Y and 1 Cr, edges with 4 Y and 1 Ge, and corners with 6 Y, 1 Cr and 2 Ge. Through its 6 S, Cr shares faces with 6 Y, and corners with 6 Y. Through its 4 S, each Ge shares edges with 3 Y, and corners with 6 Y.", "The formation energy is relative to hcp Y (ferromagnetic in r²SCAN, unlike the real metal; the moments lower that metal by about 40 meV per Y atom), antiferromagnetic bcc Cr, diamond Ge and orthorhombic S₈.", "The Y₂S₃ in the mixture lies 9 meV per atom below a measured form, which is in space group P2_1/m (COD 4030479).", "No other structure of this formula was found to lie lower.", "Without a U, the gap in r²SCAN of a compound with moments on an open d shell can be several times too narrow."]}, "run_times": {"relaxation_and_ground_state": ["The learned potential PET-OMat, first guess at the structure, which DFT may not use (23 atoms): 12 s on 4 vCPUs (AMD EPYC).", "r²SCAN single point (23 atoms, 24 k-points, spin-polarised): 28 s on 4 vCPUs (AMD EPYC).", "r²SCAN single point, 12 runs (spin-polarised): from 10 s (23 atoms, 72 k-points, light settings) to 1.9 min (46 atoms, 36 k-points, light settings) on 16 vCPUs (AMD EPYC), summing to 9.1 min.", "r²SCAN relaxation, 3 runs (spin-polarised): from 60 s (23 atoms, 112 k-points, 7 steps) to 2.5 min (46 atoms, 3×3×3 k-mesh, 11 steps) on 16 vCPUs (AMD EPYC), summing to 5.4 min.", "r²SCAN single point with band energies, 3 runs (46 atoms, 48 k-points, spin-polarised): from 1.8 min (bands at 30 k-points) to 4.5 min (bands at 126 k-points) on 16 vCPUs (AMD EPYC), summing to 9.4 min.", "Together these used 6.4 vCPU-hours."]}}